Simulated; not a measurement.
{"material": "amorphous Si₅₀Ca₄₀P₁₀ oxide", "nominal_atomic_percent": {"Ca": 15.09, "O": 62.26, "P": 3.77, "Si": 18.87}, "how_its_cells_were_made": "The learned potential PET-MAD-S 1.6 cooled 6 melts of about 101 atoms (starting temperature 3600 to 4500 K) at 78 to 98 K/ps, with its pressure corrected to DFT's, to 45% of their starting temperature, and then to 300 K in a few ps. VASP, in r²SCAN+rVV10 without spin, then relaxed each glass's atoms and volume at 0 K. Springs kept the hot anions from pairing. So fast a quench leaves more disorder than a real glass has, and the composition may really crystallise or unmix.", "cell": "Number 4 of 6. One cell's values scatter about the glass's.", "atoms_in_the_cell": {"Ca": 16, "O": 64, "P": 4, "Si": 19}, "structure": {"method": "A learned potential's quench, last relaxed in r²SCAN+rVV10 by our DFT code.", "cubic_cell_side_angstrom": 11.266, "positions_angstrom": {"Ca": [[5.64, 1.21, 9.2], [8.61, 6.59, 0.01], [1.26, 7.35, 5.67], [0.31, 8.66, 10.27], [2.28, 0.84, 1.19], [1.51, 2.59, 9.74], [1.74, 2.31, 4.14], [0.29, 7.17, 2.44], [11.09, 10.37, 2.54], [9.07, 4.0, 2.64], [9.19, 8.46, 6.09], [4.9, 6.08, 6.82], [9.28, 3.33, 9.76], [7.9, 10.46, 3.8], [4.63, 11.26, 6.16], [7.41, 3.06, 5.82]], "O": [[3.94, 10.23, 4.06], [3.59, 10.24, 1.55], [1.63, 10.03, 8.53], [1.81, 6.01, 3.86], [6.01, 9.87, 2.2], [0.05, 4.25, 10.47], [4.4, 1.15, 2.14], [1.3, 5.42, 1.16], [10.8, 6.83, 0.11], [7.37, 10.47, 8.78], [5.99, 0.49, 3.66], [5.58, 3.1, 3.9], [1.31, 2.77, 6.16], [4.23, 6.46, 4.53], [8.87, 11.09, 10.81], [10.71, 1.52, 10.43], [6.58, 1.07, 7.08], [1.85, 8.31, 0.96], [3.81, 1.79, 5.3], [4.14, 10.96, 8.32], [5.65, 4.34, 11.05], [9.08, 0.93, 8.0], [10.45, 6.9, 4.85], [1.39, 8.9, 3.88], [8.08, 4.06, 7.68], [7.87, 8.15, 4.23], [4.7, 8.05, 0.79], [9.21, 6.27, 2.43], [1.71, 0.17, 3.38], [6.83, 9.36, 11.01], [3.24, 4.17, 4.57], [0.24, 0.39, 7.08], [6.59, 2.54, 1.64], [3.98, 5.46, 9.17], [10.75, 2.53, 3.61], [8.94, 4.56, 4.85], [7.22, 2.32, 10.31], [2.21, 10.37, 5.91], [9.53, 8.86, 2.41], [8.21, 4.26, 0.51], [2.69, 6.74, 7.35], [5.3, 3.96, 6.29], [9.94, 0.9, 1.51], [9.17, 8.65, 9.87], [7.23, 7.63, 1.65], [3.29, 9.37, 10.33], [8.96, 6.3, 6.85], [9.73, 2.02, 5.83], [8.89, 5.68, 9.29], [0.05, 8.99, 6.75], [8.31, 1.93, 3.86], [8.08, 10.39, 6.17], [6.77, 6.27, 7.98], [2.07, 2.96, 1.98], [3.62, 5.17, 2.35], [2.53, 0.63, 10.25], [1.53, 6.42, 9.83], [4.18, 2.82, 9.29], [10.03, 0.13, 4.24], [3.06, 4.1, 11.17], [1.74, 4.4, 8.2], [0.04, 10.59, 0.21], [10.9, 2.85, 8.02], [11.18, 5.07, 6.44]], "P": [[10.22, 0.43, 0.1], [8.1, 5.56, 8.0], [3.25, 5.57, 3.84], [9.75, 1.62, 4.28]], "Si": [[4.48, 3.22, 5.16], [3.29, 8.89, 0.62], [4.73, 10.81, 2.69], [7.79, 0.06, 7.43], [2.51, 4.36, 1.4], [4.34, 4.14, 10.12], [2.96, 10.63, 9.35], [0.54, 5.66, 10.97], [5.72, 1.9, 2.83], [6.91, 3.35, 0.22], [10.38, 1.49, 7.23], [2.46, 5.83, 8.63], [6.16, 8.7, 1.07], [9.85, 5.61, 5.59], [1.0, 10.23, 7.04], [8.49, 7.66, 2.83], [8.13, 9.81, 10.1], [2.27, 10.19, 4.24], [0.68, 3.82, 7.09]]}}, "density": {"method": "The volume that VASP's r²SCAN+rVV10 gave after the learned potential's quench.", "known_error": "It was 4% from the measured density (root mean square) in 45 oxide glasses and dense films.", "g_per_cm3": 2.7}, "thermal_conductivity": {"method": "Calculated by the harmonic theory of Allen and Feldman, in r²SCAN+rVV10 without spin, by our plane-wave PAW DFT code. That relaxed the cell's atoms again at its volume, to 0.003 eV/Å, and found its force constants by perturbation theory, at 500 eV and Γ. They were interpolated to 4×4×4 wavevectors, with the long-ranged forces of the Born charges. A mode's diffusivity sums its couplings to the others by the heat flux, and we gave that sum's delta function a Gaussian's standard deviation of 1.3 meV, which is four spacings of the lower half of the modes. The modes have Bose–Einstein statistics, and the structure is frozen at every temperature. Anharmonicity, the long free paths of sound waves, any electrons' heat and a film's interfaces are left out.", "known_error": "It usually reads low, and it failed its check on films. For about 55 bulk oxide glasses at room temperature, it gave a median 0.8 of the measured value, and 0.65 to 1.1 for eight in ten. About a quarter of those were measured as diffusivities, which we multiplied by our own heat capacities. For 19 oxide and nitride films the median was 0.8 too, but that range was 0.5 to 1.6, and it predicted the changes between one laboratory's films no better than assuming none. In–Zn and In–Ga–Zn oxides read 0.45 to 0.75, and no oxide of Hf or Zr could be checked. Other temperatures are nearly unchecked, and the cold values can be much lower still, as Si₃N₄'s was at 100 K.", "at_300_k_w_per_m_k": 0.763, "along_x_y_and_z_at_300_k_w_per_m_k": [0.735, 0.652, 0.9], "by_temperature_w_per_m_k": {"100 K": 0.421, "150 K": 0.565, "200 K": 0.656, "250 K": 0.718, "300 K": 0.763, "400 K": 0.823, "500 K": 0.86, "600 K": 0.884}}, "dielectric_response": {"method": "Perturbation theory in r²SCAN+rVV10 by our DFT code, on a shifted 2×2×2 mesh, with the ions' part from the harmonic modes at Γ. One soft mode can dominate that part in a cell.", "known_error": "These weren't themselves checked against measurements. In 356 oxide cells both constants were a median 2% above those of a method in VASP, whose static constant erred by about 25% against measured oxides. That one was 1.6 to 1.8 times too high for five of nine films with much La or Zr, and only 0.4 to 0.6 of the four highest measured constants, those of Nb₂O₅, SrTa₂O₆, LaLuO₃ and a bismuth borate.", "electronic_dielectric_constant": 2.54, "static_dielectric_constant": 6.85, "mean_born_charges_e": {"Ca": 2.35, "O": -1.72, "P": 3.32, "Si": 3.13}}, "run_times": ["r²SCAN+rVV10 relaxation, perturbation theory with a field and Allen–Feldman sums in our DFT code (103 atoms): 545 s on 16 vCPUs (AMD EPYC)."]}